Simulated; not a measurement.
{"formula": "ZnInGaSn", "space_group": "F-43m", "property": "Bader charges", "method": {"name": "r²SCAN, with Bader's analysis of the density", "program": "our DFT code", "known_error": "In our tests on over 100 crystals, our DFT code's and VASP's mean charges of an element differed by 0.01 e in the median, and by about 0.3 e at most, in perchlorates, where our DFT code's match a calculation with all the electrons."}, "notes": ["A Bader charge is not an oxidation state: in a salt it's usually smaller, and in an alloy it also counts how the atoms share the space.", "Our own script averages the atoms' charges, and gives any maximum of the density on a bond between two like atoms of a non-metal or metalloid to those atoms.", "Electrons between the atoms, as in an electride, count as an atom's unless the density has a maximum there.", "The values leave out spin–orbit coupling.", "The remaining notes are on the crystal's structure and ground state.", "r²SCAN puts grey tin, the reference for Sn, about 0.1 eV per atom too far below white tin, the metal (against the real difference in Mehl et al., arXiv:2010.07168). So a metal's formation energy can be about 0.1 eV too high for each Sn atom, as our fit to measured intermetallics also finds, with a wide scatter. That changes its energy above the hull only where elemental Sn is a competing phase."], "values": {"mean_charges_e": {"Zn": -0.02, "In": 0.17, "Ga": -0.08, "Sn": -0.07}, "mean_basin_volumes_Å3": {"Zn": 18.5, "In": 23.1, "Ga": 20.3, "Sn": 25.8}}, "structure": {"cell": {"a": 7.054}, "sites": [["Zn", "4a", 0, 0, 0], ["In", "4c", 0.25, 0.25, 0.25], ["Ga", "4b", 0.5, 0.5, 0.5], ["Sn", "4d", 0.75, 0.75, 0.75]], "relaxed_in": "r²SCAN", "starting_structure": "a calculated one from the Alexandria database"}, "ground_state": {"method": "r²SCAN", "program": "our DFT code", "energy_above_hull_meV_per_atom": 205, "magnetic_order": "none"}, "run_times": {"this_property": ["Our DFT code, r²SCAN single point with Bader charges (4 atoms, 14×14×14 k-mesh): 27 s on 4 vCPUs (Intel Xeon)."]}}